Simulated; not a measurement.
{"formula": "Cd2TeSe", "space_group": "I-42d", "property": "point defect", "of": {"defect": "V on Cd's site"}, "method": {"name": "HSE06 supercell at one k-point, with the atoms held where r²SCAN+rVV10 left them after a search in PBEsol, and corrected for its size", "program": "VASP 6.6.1, with our DFT code for the band gap and the permittivities, and pydefect 0.10.1 for the correction", "known_error": "Twelve levels of V to Ni in five semiconductors, none an oxide or halide, lay 0.2 eV too near the valence band on average and up to 0.75."}, "notes": ["Charges from +3 to −1 were calculated, in a supercell of 48 atoms whose images lie 11.8 Å apart. There, at one mean-value k-point, away from Γ, VASP relaxed 25 defect structures with PBEsol, and then, with r²SCAN+rVV10, the best at each charge that the defect held. A relaxation stops, often at its first step in the second functional, once it is predicted to gain under 4 meV more in the first or 8 meV in the second, and that gain is counted. One that runs out of steps may have up to 50 meV left. The size correction (after Kumagai and Oba) uses a static permittivity of 10.3.", "Where V has a partly filled d or f shell, its levels are less sure, since its structures and spins are r²SCAN's, and a hybrid too can misplace such a shell.", "The remaining notes are on the crystal's structure and ground state.", "Without spin–orbit coupling, a narrow gap in r²SCAN+rVV10 of a compound of Sb, Te, Hg or Tl can be too wide as well as too narrow.", "With spin–orbit coupling a gap in r²SCAN+rVV10 is usually too narrow, so it needn't be nearer the real one than the gap without."], "caution": "Some of these results are doubtful; see the notes after them.", "structure": {"cell": {"a": 6.308, "c": 12.609}, "sites": [["Cd", "8d", 0.2721, 0.25, 0.125], ["Te", "4a", 0, 0, 0], ["Se", "4b", 0, 0, 0.5]], "relaxed_in": "r²SCAN+rVV10", "starting_structure": "a calculated one from the Alexandria database"}, "values": {"host_band_gap_eV": 1.47, "stable_charges": [1, 0], "transition_levels": [{"charges": "+1/0", "above_valence_band_eV": 0.88, "below_conduction_band_eV": 0.59}]}, "ground_state": {"method": "r²SCAN+rVV10", "program": "our DFT code", "energy_above_hull_meV_per_atom": 7, "magnetic_order": "none"}, "notes_on_the_results": {"notes": ["VASP then ran HSE06 on three of the defect's structures and on the perfect cell, with the atoms held. Those are the states that were stable in r²SCAN or might become so, and the hybrid hasn't tested any other charge. The valence-band top is the perfect cell's highest level, moved by r²SCAN's step from its k-point to the true top, and the gap of 1.5 eV is HSE06's by our DFT code. These values leave out spin–orbit coupling, which narrows the ground state's gap by 0.19 eV.", "As the Fermi level rises through the gap, the defect's charge goes from +1 to 0. (+1/0) lies 0.88 eV above the valence-band top and 0.59 eV below the conduction-band bottom. No negative state was found to be stable in the gap.", "Counting from the valence-band top, the study from r²SCAN+rVV10's energies, in the same gap, has (+1/0) at 1.06 eV.", "At a charge of +1, with two unpaired electrons and 90% of the atoms' spin on one V, it has 2 Se at 2.44 Å and 2 Te at 2.65 Å, where Cd had 2 Se at 2.65 Å and 2 Te at 2.81 Å. At a charge of 0, with three unpaired electrons and 94% of the atoms' spin on one V, it has 2 Se at 2.54 Å and 2 Te at 2.75 Å, where Cd had 2 Se at 2.65 Å and 2 Te at 2.81 Å.", "Places off the site weren't searched at a charge of +3, and so small an ion may lie lower at one. Only the nearest neighbours are listed, so longer bonds may be left out."]}, "run_times": {"this_property": ["Our DFT code, r²SCAN single point, 2 runs (8 atoms): 8 s (36 k-points) and 12 s (147 k-points) on 4 vCPUs (AMD EPYC).", "Our DFT code, r²SCAN single point with band energies, 3 runs (8 atoms): from 8 s (75 k-points, bands at 4 k-points) to 13 s (36 k-points, bands at 39 k-points) on 4 vCPUs (AMD EPYC), summing to 30 s.", "Our DFT code, HSE06 single point (8 atoms, 75 k-points): 37 s on 16 vCPUs (AMD EPYC).", "Our DFT code, r²SCAN DFPT Γ-point phonons, permittivity and Born charges with their ground state (8 atoms, 5×5×5 k-mesh, 7×7×7 k-mesh for the density and further k-points of its own for the field's response): 2.1 min on 16 vCPUs (AMD EPYC).", "pydefect, finite-size charge corrections, 27 runs: 1 to 3 s each on 4 vCPUs, summing to 55 s.", "Its runs, timed or not, include those on the perfect crystal, and the semilocal search for the defect's structures."]}}